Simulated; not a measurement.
{"formula": "Cr2Se3", "space_group": "R-3c", "property": "magnetocrystalline anisotropy and orbital moments", "method": {"name": "r²SCAN with spin–orbit coupling, in the projected form, by second variation, without the spins' canting", "program": "dft", "known_error": "On insulators with first-row d³ or high-spin d⁵ ions in our tests, it missed the measured anisotropy by up to 0.35 meV per magnetic atom. On eight of those in the DFT code, second variation missed by up to 0.13 meV, which was half of that crystal's measured value, and gave the wrong sign for one with a tiny anisotropy. r²SCAN has no unique form for spins that can tilt. On 60 random magnets with small cells, in the DFT code but with older PAW data and coarser k-meshes, the spin–orbit part in its multicollinear form, which we trust less, differed from the projected form's by a median of 21%, and had the other sign for 6."}, "notes": ["The anisotropy is for 0 K, and includes the dipolar energy. We haven't tested the orbital moments against measurements.", "The remaining notes are on the crystal's structure and ground state.", "r²SCAN can choose the wrong magnetic order, or give one to a crystal that really has none."], "caution": "Some of these results are doubtful; see the notes after them.", "values": {"anisotropy_constant_MJ_per_m3": -0.054, "anisotropy_energy_meV_per_magnetic_atom": -0.017, "easy_plane_at_right_angles_to": "c", "direction_is_clear_of_the_known_error": false, "spin_magnetisation_T": 0.7, "orbital_moments_μB": {"spins along c": {"Cr": -0.003, "Se": 0.008}, "spins along a": {"Cr": -0.001, "Se": 0.007}}}, "structure": {"cell": {"a": 6.369, "c": 17.116}, "sites": [["Cr", "12c", 0, 0, 0.1542], ["Se", "18e", 0.3078, 0, 0.25]], "relaxed_in": "r²SCAN", "starting_structure": "a calculated one from the Alexandria database"}, "ground_state": {"method": "r²SCAN", "program": "dft", "energy_above_hull_meV_per_atom": 17, "magnetic_order": "ferromagnetic"}, "notes_on_the_results": {"notes": ["Spin–orbit coupling is added to the collinear state by second variation. In r²SCAN the spin moments within atomic spheres are Cr 2.94, Se −0.14 μB. Without spin–orbit coupling, and on a rough k-mesh, the gap is about 0.2 eV.", "The spins come out lying in the plane at right angles to c. Along c they cost 0.0168 meV per magnetic atom more, so K = −0.054 MJ/m³, to within about 0.015 from the k-points and their smearing. K is less than semilocal functionals usually miss by in an insulator, so which direction is easier isn't settled.", "In meV per magnetic atom, the energy along a less that along c is made of −0.0211 from spin–orbit coupling in second variation and +0.0043 from the dipolar fields between the atoms (without a sample's shape). Half the change in each element's spin–orbit energy is Cr −0.0122, Se −0.0066. That splits what two elements cause together equally between them, and would add up to the first part if second order were exact.", "Orbital moments are means over a site's atoms, projected on orthogonalised (Löwdin) atomic orbitals, in second variation, and positive where parallel to the atom's spin.", "The anisotropy field 2|K|/M would be 0.193 T, but no field, magnetic hardness or energy product is given as a value, since K's sign isn't settled.", "The dipolar part is summed over the spin density of the run without spin–orbit coupling. It leaves out each atom's field on itself, taking an atom to be all the points that lie nearest to it. With touching spheres as the atoms, it would be +0.0045 meV per magnetic atom, in place of +0.0043.", "In its projected form, r²SCAN sees the spin density only along the direction that is being tested, so a tilt of the spins away from that direction has no exchange field. Symmetry lets the spins cant when they lie along some of these directions. The projected form leaves out the energy of that canting, which can exceed the whole anisotropy, and reverse its sign. Second variation in the multicollinear form, which includes canting but can also give an ion a false anisotropy, above all one of spin ½, would make the whole energy along a less that along c −0.0347 meV per magnetic atom, in place of −0.0168.", "The finest k-mesh has 864 points, with a smearing of 0.05 eV. The directions are compared by their free energies at that smearing. The PAW data and the cutoff, of 528 eV, are the defaults of the DFT code.", "The remaining notes are on the crystal's structure and ground state.", "The crystal lies 17 meV per atom above another structure of this formula, a measured one (COD 1527062) in space group R-3.", "Calculated moments can open a gap as narrow as this crystal's in one that is really a metal, as r²SCAN's do in TaSe₂, though a real gap may also be wider."]}, "run_times": {"this_property": ["r²SCAN single point (10 atoms, 108 k-points, spin-polarised): 11 s on 4 vCPUs (Intel Xeon).", "NumPy and SciPy, dipolar sum over the spin density: 7 s on 4 vCPUs (Intel Xeon).", "r²SCAN single point with force-theorem magnetic anisotropy, continued from the converged state, 2 runs (10 atoms, 108 k-points, 864-point k-mesh for the non-self-consistent bands, spin-polarised): 2.1 to 2.4 min each on 4 vCPUs (Intel Xeon).", "Together these used 19 vCPU-minutes."]}}